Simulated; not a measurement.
{"formula": "Nb3Si2", "space_group": "P4/mbm", "property": "barrier to an atom's migration", "of": {"atom": "Nb", "mechanism": "interstitial", "path": "the easiest"}, "method": {"name": "r²SCAN in a supercell, on paths from nudged elastic bands in the learned potential PET-MAD", "program": "The DFT code, with UPET 0.3.1 and ASE 3.30 for the paths", "known_error": "For self-interstitials in our tests, plain r²SCAN was within 0.06 eV of the measured barrier in four pure metals, and 0.8 eV above it in platinum."}, "notes": ["The barrier is the least energy, above the lowest form of one isolated interstitial, at which the hops that were found join into an endless path. The energy to make the interstitial, its binding to other defects, and zero-point motion are left out.", "The supercell has 60 atoms and repeats every 9.5 Å, with the crystal's lattice held. The interstitial is neutral, since the crystal is a metal.", "The potential's own figures, the hops' lengths and the size corrections come from structures that the learned potential PET-MAD relaxed and DFT didn't. The potential was trained on r²SCAN.", "Each energy has its own size correction, for the strain between the defect and its periodic copies, which the potential finds in a cell of 240 atoms.", "An element's sites are numbered in the order in which the structure lists them.", "The search follows a limited number of forms and hops, and can miss a lower path.", "Fixed settings of the search for hops, unless a run says otherwise: BFGS relaxes the defect's forms to 0.015 eV/Å or for 150 steps, whichever comes first. Each hop is first relaxed halfway along, in up to 5 of the roomiest ways past the atoms in between. Only hops that may bear on a barrier, and a few more, get a band, by one of those ways. Another way gets one only if its middle lies below that band's top, so a lower way can be missed. A band starts with 5 to 9 images between its ends, and has springs of 1 eV/Å² and the improved tangent. FIRE moves it to 0.3 eV/Å or for 25 steps, and then, with its top image climbing and looser limits for the others, to 0.04 eV/Å or for 80 steps. A band that passes a resting place is split there. A top image that hasn't settled is then moved on its own, by BFGS. A hop is given up if its ends relax to other places, if over 0.12 eV/Å is left on its top image, or if an atom jumps over 2.2 Å between images. In a larger cell BFGS relaxes each form and saddle to 0.01 eV/Å or for 110 steps, with a saddle kept from moving along its unstable mode, or along its band if none is found. It counts as lost there if its fastest atom's distance to one of its 4 nearest neighbours changes by over 0.3 Å. Any band still running 120 minutes into the search is stopped, and so is any relaxation at 180 minutes.", "Fixed settings of the denser bands in PET-MAD: up to 12 hops that still have no saddle, and may decide the easiest path or the barrier that was asked for, get such bands from two starts, and keep the lower. Those have 7 to 35 images between their ends, whatever number the run has set, and springs of 5 eV/Å². FIRE moves them whole for up to 250 steps, and only then do their top images climb, by BFGS. They are given up 220 minutes into the search, and in this potential the search's other two limits on time are 180 minutes longer than usual.", "Fixed settings of DFT's correction of a hop: it takes up to 10 quasi-Newton steps, which start from the potential's force constants and move no atom over 0.2 Å. They end once the next is predicted to change the energy by under 0.02 eV, or 0.06 after the last that is allowed, and that change is added. A saddle whose first forces reach 0.15 eV/Å (rms) is also tested by a step off it, if any step is left."], "structure": {"cell": {"a": 6.732, "c": 3.502}, "sites": [["Nb", "2a", 0, 0, 0], ["Nb", "4h", 0.1718, 0.6718, 0.5], ["Si", "4g", 0.3729, 0.8729, 0]], "relaxed_in": "r²SCAN", "starting_structure": "a calculated one from the Materials Project"}, "values": {"barrier_eV": 0.12, "path_crosses_the_crystal": "along c", "hops_calculated_in_DFT": [{"between": "two like forms of the interstitial", "atoms_move_by_Å": [1.24, 1.23, 1.03], "saddle_above_the_lowest_form_eV": 0.12}], "neighbours_of_the_atom_that_moves_farthest": {"at_the_limiting_saddle": "6 Nb at 2.48 to 2.86 Å and 4 Si at 2.70 Å", "nearest_other_atom_there": "Nb at 3.65 Å"}, "size_correction_in_the_barrier_eV": 0.05, "by_the_learned_potential_alone": {"barrier_eV": 0.32, "energies_along_the_limiting_hop_without_size_correction_eV": [0.0, 0.06, 0.19, 0.27, 0.2, 0.06, 0.0], "limiting_hop_bows_by_Å": 0.0}}, "ground_state": {"method": "r²SCAN", "program": "dft", "energy_above_hull_meV_per_atom": 16, "magnetic_order": "none"}, "notes_on_the_results": {"notes": ["As the potential relaxes it, without DFT, the interstitial is a pair of Nb atoms 2.47 Å apart, in place of one on a site of Nb1.", "On the potential's interstitial and saddle, r²SCAN found forces of 0.17 eV/Å (rms). Relaxing them in r²SCAN moved atoms by up to 0.07 Å. That took 1 step for the interstitial and 1 step for the saddle.", "Of 7 candidate hops, the potential has a finished band for 3. With no correction for the cell's size, it has the limiting hop's top at 0.27 eV. The lowest hops that this calculation left to the potential are one in which 4 atoms move together, by 2.55, 2.54, 1.24 and 1.23 Å, with its top at 1.23 eV; one in which 4 atoms move together, by 2.55, 2.55, 1.23 and 1.23 Å, at 1.24 eV. Those with no finished band include one in which 4 atoms move, by 4.69, 2.54, 1.24 and 1.23 Å, whose roughly relaxed middle lies at 1.47 eV.", "No barrier is given for all three directions, since one candidate hop's saddle wasn't reached or wasn't sought, and the learned potential's rough energy halfway along it, 1.35 eV in this supercell, leaves open that this hop gives a lower path, once 0.20 eV is allowed for that energy's error.", "In the supercell the potential has 0.27 eV for the saddle that limits its own easiest path, and on the same structures, with no atom moved, a second potential, PET-OMat, has 0.15 eV."]}, "run_times": {"this_property": ["The learned potential PET-MAD, relaxations and nudged elastic bands for an interstitial's hops, then single points of the smaller cell in PET-OMat (61 atoms, at least 3 paths, minima and saddles relaxed again with 241 atoms): 11 min on 16 vCPUs (AMD EPYC).", "The learned potential PET-MAD, finite-difference Hessian to precondition DFT's steps, 2 runs (61 atoms): 50 to 51 s each on 4 vCPUs (AMD EPYC).", "r²SCAN single point, 5 runs (61 atoms, 54 k-points): 33 s to 2.3 min each on 16 vCPUs (Intel Xeon), summing to 7.6 min.", "Together these used 4.9 vCPU-hours."]}}